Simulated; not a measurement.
{"formula": "PbSbSe2F", "space_group": "P4/nmm", "property": "band gap", "method": {"name": "HSE06, without phonons or spin–orbit coupling, but for the values that name the coupling", "program": "dft", "known_error": "In our tests on ten halides of Tl or Pb, HSE06 without spin–orbit coupling missed the measured gap by 0.3 eV on average, either way."}, "notes": ["HSE06's band edges were sought on its k-mesh, at points where the ground state's bands lie at or near their edges, and where its own levels pointed to a narrower gap. So a place that symmetry doesn't fix is usually taken from those bands, and is only rough.", "The change that spin–orbit coupling makes to the gap is from HSE06 made self-consistent with it.", "In our tests on five halides of Tl or Pb, HSE06's gap with the coupling was 0.4 to 1.0 eV narrower than the measured one.", "Coordinates of k are in the reciprocal axes of the conventional cell.", "The remaining notes are on the crystal's structure and ground state.", "The ground state's two gaps alone don't show whether spin–orbit coupling has inverted the bands."], "caution": "Some of these results are doubtful; see the notes after them.", "values": {"band_gap_eV": 0.38, "gap_type": "direct", "valence_top_at": "near k = (0.48, 0, 0.5)", "conduction_bottom_at": "near k = (0.48, 0, 0.5)", "least_direct_gap_eV": 0.38, "band_gap_with_spin_orbit_eV": 0.21, "least_direct_gap_with_spin_orbit_eV": 0.21}, "structure": {"origin_choice": 2, "cell": {"a": 4.083, "c": 14.238}, "sites": [["Pb", "2c", 0.25, 0.25, 0.1066], ["Sb", "2c", 0.25, 0.25, 0.6307], ["Se", "2c", 0.25, 0.25, 0.3891], ["Se", "2c", 0.25, 0.25, 0.8086], ["F", "2a", 0.75, 0.25, 0]], "relaxed_in": "r²SCAN+rVV10", "starting_structure": "a calculated one from the Alexandria database"}, "ground_state": {"method": "r²SCAN+rVV10", "program": "dft", "energy_above_hull_meV_per_atom": 6, "band_gap_eV": 0.26, "band_gap_with_spin_orbit_eV": 0.1, "magnetic_order": "none"}, "notes_on_the_results": {"notes": ["In so narrow a gap the coupling may have inverted the bands, which this calculation doesn't check."]}, "run_times": {"this_property": ["HSE06 single point with band energies, 8 runs (10 atoms): from 10 s (50 k-points, bands at 5 k-points) to 43 s (98 k-points, bands at 12 k-points) on 16 vCPUs, summing to 3.7 min.", "HSE06+SOC single point with band energies, 4 runs (10 atoms, 50 k-points): from 2.1 min (bands at 8 k-points) to 3.1 min (bands at 7 k-points) on 32 vCPUs (Intel Xeon), summing to 11 min.", "Together these used 6.7 vCPU-hours."]}}